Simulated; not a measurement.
{"material": "amorphous SiO₂/largely crystalline HfO₂ with an oxide layer of 75% Ga and 25% Nb", "family": "dipole layers between amorphous silica and largely crystalline hafnia", "design": {"dopant": "Nb", "codopant": "Ga", "share": 75}, "added_cations_1e14_per_cm2": {"Ga": 5.44, "Nb": 1.81}, "method": "Learned potentials made this structure. NEP89 quenched the two films, and PET-MAD relaxed them, and then, with every mass set to 25 u, melted the middle of the stack at 5000 K, held it at 3200 K for 4.5 ps, cooled it to 1400 K in 9 ps and then to 100 K, and relaxed it. r²SCAN at 500 eV (PAW, Γ point, dipole correction) then relaxed it for up to 12 steps, towards 0.12 eV/Å. Atoms tagged 0 stayed where the potentials put them, and those tagged 2 moved as one body. The undoped stacks' and crystalline oxides' values were calculated beforehand in the DFT code, with the same PAW files. A threshold shift is the vacuum step of a blank, which is the same stack with a layer of HfO₂, less this stack's.", "check_against_measurements": "This method missed its check: for six elements, differences between mean shifts were 0.32 V off, where 0.25 was allowed and predicting no change gives 0.44. That supports a large change's direction, and not its size. The other quantities are unchecked. No measured shift was compared for Ga. No measured shift was compared for Nb.", "limits": "There is no silicon channel, gate metal or fixed charge, and the layer was put at the interface by hand. The potentials have no explicit long-range electrostatics. PET-MAD's energies favour large dipoles more than r²SCAN's do, so it probably exaggerates differences between layers. The slab's free faces can set its gap. The melt's height is fixed by an assumed volume for each oxide, which the added thickness mostly repeats.", "note": "This is one small glass. Its step scatters from glass to glass by 0.6 to 1.2 V, depending on the layer, so only the mean of many is a prediction. A state's shares are as the DFT code divides it among the atoms, and another division would give other shares.", "zero_of_the_shifts": "The blank only adds HfO₂ to HfO₂, which should shift nothing, yet its vacuum step lies 0.26 ± 0.05 V from that of the stack with no layer, for an unknown cause. So the zero of these shifts is unsure by about that much, and those from the blank were mostly more negative than the measured ones.", "threshold_shift_of_all_cells_V": {"mean": 0.107, "standard_error": 0.062, "cells": 126, "mean_from_the_stack_with_no_layer": 0.369}, "r2SCAN": {"vacuum_step_hafnia_less_silica_eV": -1.422, "slab_gap_eV": 3.07, "highest_filled_state_shares": {"Si": 0.0, "O": 0.95, "Hf": 0.04, "Ga": 0.01, "Nb": 0.0}, "lowest_empty_state_shares": {"Si": 0.01, "O": 0.34, "Hf": 0.01, "Ga": 0.01, "Nb": 0.62}, "threshold_shift_V": -0.419, "largest_force_left_eV_per_angstrom": 0.119, "dopants": {"Ga": {"effective_coordination_number": 4.25, "oxygen_bond_angstrom": 1.871, "share_of_its_oxygens_on_Si": 0.57, "share_of_its_oxygens_on_Hf": 0.33}, "Nb": {"effective_coordination_number": 4.2, "oxygen_bond_angstrom": 1.905, "share_of_its_oxygens_on_Si": 0.5, "share_of_its_oxygens_on_Hf": 0.38}}, "Si_O_Si_bridges": 39, "oxygens_on_one_Si": 18, "O_O_bonds": 0}, "structure_from_the_learned_potentials": {"cell_angstrom": [10.5, 10.5, 29.0], "elements": "Si O O O O Si Si O O O Si O Si O O Si Si O Si Si O O O O O O O Si O O Si O O O O O O O Si O Si Si O O Si O Si O O O O Si O O O O Si O O O Si O O Si O O Si O O Si Si Si O O O O Hf O O Hf Hf O O O O O Hf O O O O O Hf O O O Hf O O O O O O Hf O O Hf Hf Hf O O O O O Hf O O Hf Hf Hf O O Hf O O Hf O O O O Hf Hf O O Hf O Hf O Hf Hf O Hf Hf O Ga O O Ga Nb O O O Ga O Nb Ga O O O O O O Ga O Ga O", "tags": "1111101001001000110101010100110100111100100110101001001000011110010110111121112112111211121211222122111121221212211111122222212121221122221222221111111111111111111111", "positions_angstrom": [[8.327, 1.527, 12.489], [8.637, 7.689, 10.749], [2.995, 8.953, 10.924], [4.656, 7.291, 12.1], [8.035, 3.067, 12.902], [1.683, 9.349, 5.956], [9.281, 6.672, 9.678], [3.358, 4.165, 8.552], [4.925, 0.256, 5.714], [9.798, 6.984, 13.187], [9.61, 0.079, 6.14], [5.833, 0.377, 8.181], [3.573, 1.918, 11.55], [0.012, 7.313, 8.833], [5.95, 8.423, 5.384], [5.747, 9.278, 8.45], [8.428, 2.647, 9.963], [9.984, 3.111, 10.1], [7.364, 8.308, 6.228], [6.845, 1.279, 16.364], [2.105, 6.207, 7.8], [0.016, 3.046, 14.959], [8.967, 1.576, 5.962], [9.898, 1.215, 12.861], [4.511, 8.769, 7.505], [5.385, 8.708, 9.921], [7.072, 8.589, 7.812], [4.584, 9.181, 5.911], [8.196, 1.334, 10.896], [3.631, 2.029, 9.935], [1.116, 0.447, 8.261], [4.849, 1.214, 12.222], [8.209, 4.13, 6.653], [3.106, 8.949, 5.233], [7.596, 5.736, 12.233], [0.582, 3.722, 12.366], [7.399, 8.173, 12.944], [5.612, 9.342, 14.341], [8.014, 2.541, 6.885], [8.266, 6.064, 8.553], [8.463, 7.111, 12.284], [0.682, 6.831, 7.428], [0.907, 7.991, 6.35], [0.745, 9.463, 12.227], [7.368, 6.182, 15.532], [1.533, 2.036, 8.246], [0.131, 10.344, 13.434], [8.243, 2.182, 8.456], [1.624, 4.862, 10.179], [2.145, 10.183, 7.268], [6.48, 2.259, 6.477], [1.826, 10.011, 11.149], [10.131, 0.107, 7.698], [10.202, 5.732, 6.772], [7.386, 0.508, 13.293], [7.892, 6.78, 6.059], [8.597, 5.654, 7.003], [3.987, 2.076, 7.286], [8.492, 9.428, 5.821], [9.789, 5.543, 10.728], [0.291, 4.291, 10.878], [3.649, 6.584, 9.829], [7.351, 3.753, 10.533], [5.31, 1.259, 6.918], [0.48, 10.253, 5.262], [3.166, 3.256, 12.394], [3.064, 2.584, 8.484], [1.142, 10.358, 9.748], [5.666, 4.154, 12.764], [2.675, 5.5, 9.119], [4.191, 7.865, 10.685], [7.152, 4.212, 12.108], [3.741, 0.505, 17.008], [7.384, 5.623, 17.054], [1.944, 9.317, 21.953], [9.097, 0.066, 18.167], [9.042, 1.453, 19.657], [6.323, 0.709, 17.822], [8.942, 9.317, 21.952], [5.602, 1.446, 19.59], [0.007, 9.067, 17.926], [3.694, 8.99, 23.766], [3.806, 0.504, 20.076], [5.026, 5.714, 18.046], [0.194, 5.361, 20.022], [1.939, 1.344, 21.752], [3.63, 2.442, 16.774], [2.39, 2.479, 18.435], [3.661, 5.668, 20.236], [5.443, 4.065, 21.952], [7.341, 2.675, 19.505], [8.944, 4.068, 21.955], [7.288, 9.331, 18.418], [7.156, 7.889, 19.926], [3.692, 1.298, 23.706], [0.192, 6.55, 23.716], [3.694, 10.429, 22.235], [0.176, 7.886, 19.57], [7.193, 6.548, 23.711], [1.944, 4.068, 21.95], [1.819, 9.875, 18.296], [5.029, 2.934, 18.303], [0.391, 8.107, 16.261], [5.207, 7.04, 19.597], [0.196, 3.739, 23.765], [9.863, 4.345, 17.407], [5.443, 7.844, 23.342], [0.192, 10.431, 22.236], [6.605, 4.255, 18.248], [7.192, 3.739, 23.767], [8.727, 7.936, 18.02], [0.192, 8.992, 23.765], [8.941, 1.345, 21.755], [0.158, 2.522, 19.422], [3.518, 5.854, 16.599], [7.169, 0.101, 20.103], [1.982, 6.028, 18.062], [1.025, 4.15, 18.348], [8.875, 6.705, 19.624], [8.942, 7.845, 23.342], [8.944, 6.596, 21.758], [3.694, 6.548, 23.714], [5.442, 2.593, 23.341], [5.44, 1.344, 21.755], [0.192, 1.298, 23.708], [2.011, 6.95, 19.776], [7.191, 8.99, 23.766], [0.115, 0.094, 20.209], [5.441, 6.592, 21.758], [7.686, 10.466, 15.954], [8.943, 2.593, 23.341], [1.942, 7.846, 23.345], [3.39, 7.783, 16.538], [7.247, 5.33, 19.876], [0.193, 5.183, 22.243], [5.444, 9.315, 21.95], [3.694, 5.182, 22.24], [7.194, 1.297, 23.712], [1.868, 0.967, 19.584], [7.194, 5.18, 22.24], [1.942, 6.596, 21.761], [1.943, 2.593, 23.338], [7.194, 10.431, 22.238], [3.693, 3.739, 23.765], [7.634, 9.391, 14.453], [2.333, 4.124, 16.71], [8.343, 5.095, 14.816], [9.045, 3.815, 15.887], [1.215, 2.496, 13.742], [5.896, 6.386, 14.833], [8.076, 7.674, 15.433], [5.471, 8.64, 18.103], [5.524, 0.576, 13.751], [2.264, 0.95, 11.825], [4.181, 4.134, 13.992], [9.899, 7.677, 14.858], [3.257, 5.614, 14.356], [7.629, 2.726, 16.646], [9.569, 9.48, 14.241], [4.769, 4.05, 15.799], [2.895, 2.636, 14.721], [5.628, 1.594, 15.297], [3.664, 9.249, 17.586], [1.25, 0.618, 14.301], [5.637, 7.673, 13.524], [3.533, 8.183, 19.521]]}, "structure_after_r2SCAN": {"cell_angstrom": [10.5, 10.5, 29.0], "elements": "Si O O O O Si Si O O O Si O Si O O Si Si O Si Si O O O O O O O Si O O Si O O O O O O O Si O Si Si O O Si O Si O O O O Si O O O O Si O O O Si O O Si O O Si O O Si Si Si O O O O Hf O O Hf Hf O O O O O Hf O O O O O Hf O O O Hf O O O O O O Hf O O Hf Hf Hf O O O O O Hf O O Hf Hf Hf O O Hf O O Hf O O O O Hf Hf O O Hf O Hf O Hf Hf O Hf Hf O Ga O O Ga Nb O O O Ga O Nb Ga O O O O O O Ga O Ga O", "tags": "1111101001001000110101010100110100111100100110101001001000011110010110111121112112111211121211222122111121221212211111122222212121221122221222221111111111111111111111", "positions_angstrom": [[8.292, 1.549, 12.474], [8.639, 7.72, 10.732], [2.995, 8.981, 10.939], [4.638, 7.274, 12.073], [8.038, 3.099, 12.872], [1.683, 9.349, 5.956], [9.275, 6.686, 9.674], [3.358, 4.165, 8.552], [4.925, 0.256, 5.714], [9.756, 7.011, 13.178], [9.61, 0.079, 6.14], [5.833, 0.377, 8.181], [3.557, 1.924, 11.521], [0.012, 7.313, 8.833], [5.95, 8.423, 5.384], [5.747, 9.278, 8.45], [8.405, 2.653, 9.962], [9.961, 3.113, 10.124], [7.364, 8.308, 6.228], [6.739, 1.315, 16.301], [2.105, 6.207, 7.8], [-0.099, 3.011, 14.945], [8.967, 1.576, 5.962], [9.867, 1.227, 12.823], [4.511, 8.769, 7.505], [5.374, 8.712, 9.917], [7.072, 8.589, 7.812], [4.584, 9.181, 5.911], [8.145, 1.342, 10.888], [3.627, 2.001, 9.91], [1.116, 0.447, 8.261], [4.832, 1.199, 12.163], [8.209, 4.13, 6.653], [3.106, 8.949, 5.233], [7.574, 5.772, 12.177], [0.592, 3.756, 12.365], [7.354, 8.203, 12.908], [5.55, 9.362, 14.291], [8.014, 2.541, 6.885], [8.266, 6.064, 8.553], [8.431, 7.145, 12.262], [0.682, 6.831, 7.428], [0.907, 7.991, 6.35], [0.707, 9.477, 12.208], [7.292, 6.217, 15.498], [1.533, 2.036, 8.246], [0.087, 10.352, 13.413], [8.243, 2.182, 8.456], [1.611, 4.853, 10.16], [2.145, 10.183, 7.268], [6.48, 2.259, 6.477], [1.809, 10.024, 11.152], [10.131, 0.107, 7.698], [10.202, 5.732, 6.772], [7.352, 0.556, 13.307], [7.892, 6.78, 6.059], [8.597, 5.654, 7.003], [3.987, 2.076, 7.286], [8.492, 9.428, 5.821], [9.786, 5.56, 10.726], [0.278, 4.304, 10.872], [3.624, 6.604, 9.822], [7.331, 3.768, 10.513], [5.31, 1.259, 6.918], [0.48, 10.253, 5.262], [3.208, 3.295, 12.31], [3.064, 2.584, 8.484], [1.139, 10.352, 9.742], [5.671, 4.185, 12.752], [2.675, 5.5, 9.119], [4.174, 7.879, 10.676], [7.143, 4.242, 12.084], [3.615, 0.583, 16.9], [7.321, 5.682, 17.028], [1.813, 9.424, 21.862], [8.968, 0.193, 18.083], [8.912, 1.56, 19.571], [6.18, 0.807, 17.756], [8.812, 9.424, 21.861], [5.466, 1.538, 19.519], [-0.134, 9.184, 17.867], [3.563, 9.098, 23.675], [3.671, 0.593, 19.99], [4.916, 5.804, 17.953], [0.075, 5.459, 19.926], [1.809, 1.452, 21.661], [3.516, 2.519, 16.711], [2.268, 2.561, 18.36], [3.533, 5.768, 20.141], [5.312, 4.172, 21.861], [7.204, 2.772, 19.432], [8.813, 4.176, 21.864], [7.153, 9.437, 18.319], [7.035, 7.985, 19.829], [3.562, 1.405, 23.615], [0.061, 6.657, 23.625], [3.564, 10.537, 22.144], [0.05, 7.981, 19.485], [7.063, 6.656, 23.62], [1.814, 4.176, 21.859], [1.697, 9.97, 18.202], [4.886, 3.026, 18.249], [0.308, 8.162, 16.25], [5.08, 7.135, 19.502], [0.065, 3.846, 23.674], [9.775, 4.41, 17.295], [5.312, 7.952, 23.251], [0.061, 10.539, 22.145], [6.468, 4.341, 18.2], [7.061, 3.846, 23.676], [8.603, 8.052, 17.935], [0.062, 9.1, 23.674], [8.81, 1.452, 21.664], [0.032, 2.614, 19.339], [3.408, 5.928, 16.499], [7.04, 0.202, 20.018], [1.878, 6.103, 17.961], [0.916, 4.23, 18.259], [8.744, 6.81, 19.525], [8.812, 7.952, 23.251], [8.814, 6.703, 21.667], [3.564, 6.656, 23.623], [5.312, 2.7, 23.25], [5.31, 1.451, 21.664], [0.062, 1.406, 23.617], [1.88, 7.028, 19.675], [7.06, 9.097, 23.675], [-0.019, 0.184, 20.111], [5.31, 6.699, 21.667], [7.533, 10.442, 15.956], [8.812, 2.701, 23.25], [1.811, 7.953, 23.254], [3.306, 7.852, 16.43], [7.105, 5.428, 19.813], [0.063, 5.291, 22.152], [5.313, 9.422, 21.859], [3.563, 5.29, 22.149], [7.063, 1.405, 23.621], [1.738, 1.054, 19.497], [7.063, 5.288, 22.149], [1.811, 6.703, 21.67], [1.812, 2.701, 23.247], [7.064, 10.539, 22.147], [3.562, 3.847, 23.674], [7.568, 9.409, 14.425], [2.219, 4.191, 16.615], [8.228, 5.114, 14.763], [8.93, 3.824, 15.816], [1.126, 2.502, 13.738], [5.819, 6.431, 14.816], [8.015, 7.693, 15.384], [5.342, 8.732, 18.021], [5.47, 0.59, 13.706], [2.238, 0.973, 11.819], [4.132, 4.187, 13.913], [9.838, 7.713, 14.842], [3.189, 5.66, 14.267], [7.542, 2.743, 16.574], [9.504, 9.52, 14.225], [4.675, 4.098, 15.737], [2.809, 2.696, 14.642], [5.55, 1.64, 15.22], [3.526, 9.33, 17.48], [1.207, 0.618, 14.279], [5.592, 7.697, 13.492], [3.389, 8.268, 19.404]]}, "run_times": ["melt and quench of 2 cells with the learned potential PET-MAD, 64 runs (166 atoms): 2,062 to 4,913 s each on 4 vCPUs (AMD EPYC, Intel Xeon).", "r²SCAN relaxation, 128 runs (166 atoms): 105 to 1,262 s each on 16 vCPUs (AMD EPYC, Intel Xeon).", "HSE06 single point, 4 runs (166 atoms): 441 to 734 s each on 16 vCPUs (AMD EPYC)."]}